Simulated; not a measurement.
{"property": "adsorption energy", "adsorbate": "MoF6", "adsorbate_name": "molybdenum hexafluoride", "adsorbate_formula": "F6Mo", "surface": "TiN(111), with a full layer of NH in the places of the next N", "series": ["Adsorption of compounds of Mo on TiN(111), with a full layer of NH in the places of the next N, changing the ligands", "Adsorption of the compounds MF6 on TiN(111), with a full layer of NH in the places of the next N, changing the central atom M", "Adsorption of MoF6 on NHx-ended nitrides, changing the nitride", "Adsorption of MoF6 on TiN(111), changing how the surface is ended"], "definition": "The energy of the slab with one adsorbate, less those of the relaxed clean slab and the free adsorbate, so that a negative one means binding. It has no zero-point, thermal or spin–orbit term.", "method": "Plane-wave PAW DFT, with a dipole correction and Gaussian smearing of 0.2 eV, extrapolated to none. r²SCAN+rVV10 relaxed the slabs at a cutoff of 570 eV with a shifted 2×2 mesh, and their energies are single points with a shifted 3×3 mesh. rev-vdW-DF2 and vdW-DF2 each relaxed the lowest structure and its references again, with no search of its own (so a looser form may be lower in it) and with the slab scaled to its own lattice, at 510 eV (570 for vdW-DF2). The free adsorbate is in a box, at Γ with 0.01 eV of smearing. The DFT code's cutoffs are the middle of a smooth edge, and its single points have its search for lower electronic states. Its runs with the adsorbate are spin-polarised, with a free moment.", "slab": "The slab was cut from the bulk crystal, with 7 atomic layers, of which 4 are Ti. The lowest 3 are held at the bulk's places. A held layer of O covers its back. Its cell has 48 Ti, 48 N, 12 H and 12 O, and one adsorbate on one side, which is 1.08 per nm².", "search": "The learned potential PET-MAD with D3 and another learned potential proposed poses from 240 starts and 48 further moves. DFT took a few steps in 10 trials, and went on to relax 3. The search was for the whole molecule, and didn't look for its reactions, whose products may lie much lower. Starts were put in contact, so a barrier may lie between the gas and a structure here.", "known_errors": "This sort of face wasn't checked against measurements. On others r²SCAN+rVV10 mostly bound small adsorbates too strongly, with mean errors of 23% for atoms, radicals and CO on bare metals, 31% for other molecules there and 41% on bare conducting compounds. Against the RPA on its own structures, on Cu, Ru, Mo and TiN, r²SCAN+rVV10 bound molecules more strongly by 0.42 eV on average (44%, in 38 cases), and atoms and radicals by 0.45 eV (12%, in 17). rev-vdW-DF2 did so by 21% and 13%. In 70 random cases, two searches that were at least as thorough as this one differed by over 0.05 eV in five (by up to 1.2 eV, or about 50%), and in a sixth only one of them found a minimum with the molecule whole. So a lower structure is missed in a few per cent or more. In 25 cases, 1.3 to 2 times the area moved the energy by 0.02 eV on average (1%), and 0.19 at most. On ten metallic faces two more held layers moved CO's and O's energies by 0.06 eV on average (2%), and by 0.13 at most.", "notes": ["The full, ordered layer is an idealised ending."], "adsorption_energy_eV": {"r²SCAN+rVV10": -2.1, "rev-vdW-DF2": -1.65, "vdW-DF2": -1.99}, "log10_of_the_desorption_rate_per_s": {"about": "Only an estimate, which takes the binding energy for the barrier. Its prefactor of 1e16 per second is assumed, and could be off by two or three powers of ten. Each 0.1 eV of error in the energy is about another, and r²SCAN+rVV10 mostly binds too strongly, so the true rate is probably higher, and may lie outside the range. A reaction may come first.", "150 °C": {"r²SCAN+rVV10": -9, "range_over_the_functionals": [-9, -4]}, "300 °C": {"r²SCAN+rVV10": -2, "range_over_the_functionals": [-2, 1]}}, "in_r²SCAN+rVV10": {"geometry": {"about": "A bond here is a distance within 0.4 Å of the sum of two covalent radii, or 0.3 Å with H.", "binding": "No atom of it is within bonding distance of the surface. It accepts 3 hydrogen bonds.", "hydrogen_bonds_ang": [{"surface N–H···F": 2.13}, {"surface N–H···F": 2.14}, {"surface N–H···F": 2.15}], "height_of_its_lowest_F_over_the_outermost_N_ang": 2.48, "its_most_changed_bonds_free_and_adsorbed_ang": {"Mo–F": [[1.829, 1.946], [1.829, 1.921], [1.829, 1.921], [1.829, 1.866]]}, "largest_move_in_the_slab_but_for_H_ang": {"Ti": 0.04}, "shortest_distance_to_its_periodic_images_ang": 7.51}, "parts_of_the_energy_eV": {"straining_the_slab": 0.13, "straining_the_adsorbate": 0.57, "joining_the_two_in_those_shapes": -2.8}, "rVV10's_term_within_the_whole_eV": -0.25, "bader_charges_e": {"net_on_the_adsorbate's_atoms": -0.92, "at_its_closest_bonds_before_and_after": {"surface H (which had bonds to 1 N)": [0.35, 0.45], "adsorbate F (which had bonds to 1 Mo)": [-0.54, -0.68]}}, "dipole_of_the_free_adsorbate_debye": 0.0, "work_function_clean_and_covered_eV": [2.49, 5.7], "moments_muB": {"free_adsorbate": 0.0, "clean_slab": 0.0, "slab_with_the_adsorbate": 0.97, "of_which_on_the_adsorbate_by_hirshfeld": 0.95}, "other_relaxed_structures": [{"binding": "No atom of it is within bonding distance of the surface, and it has no ordinary hydrogen bond.", "spin": "Unlike the main structure, this one was calculated without spin, and wasn't tested for a magnetic state."}, {"binding": "No atom of it is within bonding distance of the surface. It accepts 1 hydrogen bond.", "spin": "Unlike the main structure, this one was calculated without spin, and wasn't tested for a magnetic state."}], "structure": {"about": "In Å, from the slab's nearest atom, with z along the outward normal.", "cell_ang": [[10.347, 0.0, 0.0], [-5.174, 8.961, 0.0], [0.0, 0.0, 31.0]], "adsorbate": ["Mo 0.83 -1.40 2.69", "F 2.45 -1.32 3.58", "F -0.05 -2.74 3.58", "F 1.59 -2.72 1.49", "F -0.68 -1.34 1.51", "F 0.10 -0.10 3.82", "F 1.55 -0.06 1.51"], "nearest_atoms_of_the_slab": ["H 0.00 0.00 0.00", "H 2.43 -1.43 0.00", "H 0.03 -2.82 0.00", "H 2.46 -4.25 0.02", "H 2.46 1.45 0.02", "H -2.48 -1.40 0.02", "N -0.04 0.09 -1.02", "N 2.54 -1.40 -1.01", "N -0.04 -2.89 -1.01", "N 2.54 -4.38 -0.99", "N 2.54 1.58 -0.99", "N -2.62 -1.40 -0.99", "H -2.61 1.56 0.03", "H -0.04 3.04 0.03", "H 5.09 -2.89 0.03", "H -0.04 -5.85 0.03", "H 5.09 0.08 0.03", "Ti 0.82 -1.39 -2.07", "H -2.61 -4.37 0.03"]}}, "as_the_other_functionals_relaxed_it": {"rev-vdW-DF2": {"lattice_longer_by_percent": 0.1, "binding": "No atom of it is within bonding distance of the surface. It accepts 1 hydrogen bond.", "distance_from_its_F_to_H_ang": 2.21}, "vdW-DF2": {"lattice_longer_by_percent": 2.5, "binding": "No atom of it is within bonding distance of the surface, and it has no ordinary hydrogen bond.", "distance_from_its_F_to_H_ang": 2.26}}, "orbital_levels_from_the_vacuum_eV": {"about": "An empty level within 1.2 eV of the vacuum is left out.", "r²SCAN+rVV10": {"free_adsorbate": {"highest_filled": -11.13, "lowest_empty": -6.26}}}, "runs_below": "They are those on the slab with its adsorbate, and any that ran out of memory. The references' had like inputs, and are left out with their warnings. The first steps were stopped after six on purpose, which the DFT code can call a failure.", "run_times": ["relaxations with a learned potential, and not DFT (127 atoms): 31 s on one shared H100.", "search for poses with the learned potential PET-MAD-S 1.6.0 and D3 (127 atoms): 1,287 s on 16 vCPUs (AMD EPYC).", "r²SCAN+rVV10 first steps from several poses in the DFT code, 3 runs (127 atoms): 617 to 1,162 s each on 8 vCPUs (AMD EPYC).", "r²SCAN+rVV10 relaxation, 2 runs (127 atoms): 117 to 1,840 s each on 8 vCPUs (AMD EPYC).", "r²SCAN+rVV10 single point (127 atoms): 2,972 s on 16 vCPUs (AMD EPYC).", "run in the DFT code that needed more memory: 1,136 s on 16 vCPUs (AMD EPYC).", "r²SCAN+rVV10 single point (127 atoms): 528 s on 32 vCPUs (AMD EPYC).", "r²SCAN+rVV10 single point, 2 runs (127 atoms): 849 to 1,029 s each on 8 vCPUs (AMD EPYC).", "run in the DFT code that needed more memory, 2 runs: 314 to 398 s each on 8 vCPUs (AMD EPYC).", "rev-vdW-DF2 relaxation (127 atoms): 365 s on 8 vCPUs (Intel Xeon).", "rev-vdW-DF2 single point (127 atoms): 292 s on 16 vCPUs (AMD EPYC).", "vdW-DF2 relaxation (127 atoms): 285 s on 16 vCPUs (AMD EPYC).", "vdW-DF2 single point (127 atoms): 861 s on 16 vCPUs (AMD EPYC)."]}